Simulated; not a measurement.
{"formula": "Sr2TaN3", "space_group": "Cmc2_1", "property": "point defect", "of": {"defect": "Sr on Ta's site"}, "method": {"name": "r²SCAN supercell at one k-point, searched from several starting structures in PBEsol, corrected for its size, and set against HSE06's band edges", "program": "VASP 6.6.1, with our DFT code for the band edges and the permittivity, and pydefect 0.10.1 for the correction"}, "notes": ["Charges from +1 to −3 were calculated, in a supercell of 72 atoms whose images lie 11.2 Å apart. There, at one mean-value k-point, away from Γ, VASP relaxed 17 defect structures with PBEsol, and then, with r²SCAN, the best at each charge that the defect held. A relaxation stops, often at its first step in the second functional, once it is predicted to gain under 4 meV more in the first or 8 meV in the second, and that gain is counted. One that runs out of steps may have up to 50 meV left. The size correction (after Kumagai and Oba) uses a static permittivity of 9.3 to 12.9 by axis.", "Each charge's spin was chosen at a k-point that splits degenerate levels, and in PBEsol unless another came close there, so a higher one may be the true one. Only the nearest neighbours are listed, so longer bonds may be left out.", "The remaining notes are on the crystal's structure and ground state.", "The gap in r²SCAN is typically 20 to 30% too narrow, by our tests."], "caution": "Some of these results are doubtful; see the notes after them.", "values": {"stable_charges": null, "transition_levels": null, "formation_energy_with_fermi_level_at_valence_band_top_eV": null, "formation_energy_with_fermi_level_in_mid_gap_eV": null}, "structure": {"cell": {"a": 11.783, "b": 6.869, "c": 5.579}, "sites": [["Sr", "8b", 0.1612, 0.1703, 0], ["Ta", "4a", 0, 0.345, 0.4732], ["N", "4a", 0, 0.3933, 0.1271], ["N", "8b", 0.1366, 0.198, 0.5318]], "relaxed_in": "r²SCAN", "starting_structure": "a guess, made by putting other elements into another crystal's structure, and relaxing or resizing it with learned potentials"}, "ground_state": {"method": "r²SCAN", "program": "our DFT code", "energy_above_hull_meV_per_atom": 0, "magnetic_order": "none"}, "notes_on_the_results": {"notes": ["The band edges are HSE06's, by our DFT code, 3.3 eV apart. Aligned by the mean electrostatic potential, HSE06's valence-band top lies 0.49 eV below r²SCAN's, and its conduction-band bottom 0.10 eV above r²SCAN's, whose gap is 2.69 eV with the supercell's settings. These values leave out spin–orbit coupling, which hardly changes the ground state's gap. Unless it is said below, a deep level stays put while those edges move, so its depth changes by that edge's shift.", "The defect's levels aren't settled, since at a charge of +1 and −1 the whole cell rearranged. Started from the same rearrangement, the perfect supercell gains nothing that matters in PBEsol, so the rearrangement is the defect's own, and reaches too far for this cell.", "The study goes on without counting those runs of the defect, so none of the numbers below is settled. As the Fermi level rises through the gap, the defect's charge goes from 0 to −1, then −2, then −3. (0/−1) lies 0.69 eV above the valence-band top and 2.60 eV below the conduction-band bottom. (−1/−2) lies 1.54 eV above the valence-band top and 1.75 eV below the conduction-band bottom. (−2/−3) lies 2.13 eV above the valence-band top and 1.16 eV below the conduction-band bottom. But one of the defect's orbitals is on the border between those that move with their band edge and those that don't, which leaves its acceptor level (between 0.29 and 0.69 eV above the valence-band top) unsettled.", "At a charge of −3, it has 4 N at 2.39 to 2.44 Å, where Ta had 4 N at 1.93 to 1.99 Å. At a charge of −2, with one unpaired electron and 85% of the atoms' spin on two N, it has 4 N at 2.33 to 2.45 Å, where Ta had 4 N at 1.93 to 1.99 Å. At a charge of −1, with two unpaired electrons and 83% of the atoms' spin on two N, it has 4 N at 2.33 to 2.41 Å, where Ta had 4 N at 1.93 to 1.99 Å. At a charge of 0, with three unpaired electrons and 51% of the atoms' spin on two N, it has 4 N at 2.32 to 2.43 Å, where Ta had 4 N at 1.93 to 1.99 Å.", "Formation energy, not settled: 4.26 eV with the Fermi level in mid-gap (5.32 eV at the valence-band top and −0.18 eV at the conduction-band bottom), under the conditions of growth that favour the defect most, with chemical potentials, counted from the elements at 0 K, of −0.76 eV for Sr and −3.54 eV for Ta, in equilibrium with N₂ gas at 1000 K and 1 bar and solid Sr₅TaN₅ (structure by analogy). Under the conditions that favour it least, it costs 2.78 eV more. Where the energy is below zero, the defect would form until it had moved the Fermi level.", "At a charge of −1 the defect can capture an electron from the conduction-band bottom, which frees 1.75 eV. Its luminescence isn't settled, since its levels aren't, so these numbers are only for information. The atoms then move, by 2.0 amu^½ Å in mass-weighted distance, and give 0.41 eV to phonons, so the emission peaks at 1.34 eV. Of that relaxation, 0.19 eV is the correction for the cell's size, mostly for the ions' polarisation beyond it. The motion and its forces are only those within the cell. By the forces that set off that motion, the phonons' mean energy is 47 meV, and so the Huang–Rhys factor is 8.6. That makes the band 0.33 eV wide at half its height in the cold, and 0.38 eV at 300 K. The two states' parabolas cross 1.1 eV up, which is the classical barrier to capture without light. Any error in HSE06's gap passes into these energies.", "At a charge of +1 and −1 at least one starting structure didn't settle, or rearranged the whole cell, and is left out.", "These further numbers aren't settled. States at a charge of +1 and −1 aren't counted, since the whole cell rearranged. If they are counted, then by r²SCAN's own states, at +1, 0, −1, −2 and −3, (+1/−2) lies 1.48 eV below the conduction-band bottom, and the uncounted state at a charge of −1 misses being stable by 0.18 eV. The formation energy in mid-gap is then 3.78 eV, under the conditions of growth that favour the defect most."], "on_the_method": {"known_error": "This sort of defect wasn't checked systematically, but donors' levels deeper than 0.1 eV were 0.4 eV from measured ones on average, and anion vacancies' 0.6 eV; formation energies were 0.5 eV off for Schottky and Frenkel pairs, nearly all in halides, and a like calculation of neutral oxygen vacancies was 0.8 eV off."}}, "run_times": {"this_property": ["Our DFT code, r²SCAN single point (12 atoms, 48 k-points): 14 s on 4 vCPUs (Intel Xeon).", "Our DFT code, HSE06 single point (12 atoms, 48 k-points): 53 s on 16 vCPUs (Intel Xeon).", "Our DFT code, r²SCAN single point with band energies (12 atoms, 90 k-points, bands at 4 k-points): 20 s on 4 vCPUs (Intel Xeon).", "Our DFT code, r²SCAN DFPT Γ-point phonons, permittivity and Born charges with their ground state (12 atoms, 72 k-points, further k-points of its own for the field's response): 28 s on 16 vCPUs (AMD EPYC).", "pydefect, finite-size charge corrections, 28 runs: 1 to 4 s each on 4 vCPUs (AMD EPYC), summing to 70 s.", "Its runs, timed or not, include those on the perfect crystal, and any on an element, but not those behind its hull of competing phases."]}}